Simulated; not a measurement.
{"formula": "YbCN2", "space_group": "Pnma", "property": "band gap", "method": {"name": "HSE06, without phonons or spin–orbit coupling, but for the values that name the coupling", "program": "dft", "known_error": "In our tests on two compounds of divalent ytterbium, HSE06's gap without spin–orbit coupling was 0.3 and 0.85 eV narrower than the measured one."}, "notes": ["The change that spin–orbit coupling makes to the gap is from HSE06 made self-consistent with it.", "HSE06 puts ytterbium's filled 4f levels too high, so a gap that starts from them is too narrow, and far too narrow with the coupling.", "Coordinates of k are in the reciprocal axes of the conventional cell.", "The remaining notes are on the crystal's structure and ground state.", "r²SCAN binds trivalent Yb too weakly, by about 0.6 eV for each Yb atom beyond its usual error, and divalent YbCl₂ by 0.4, in our tests against measurement.", "r²SCAN puts ytterbium's filled 4f states too high, so the real gap may be much wider than r²SCAN's.", "The ground state's two gaps alone don't show whether spin–orbit coupling has inverted the bands."], "values": {"band_gap_eV": 2.43, "gap_type": "indirect", "valence_top_at": "zone-boundary point k = (0, 0, 0.5)", "conduction_bottom_at": "Γ", "least_direct_gap_eV": 2.54, "least_direct_gap_at": "zone-boundary point k = (0, 0, 0.5)", "band_gap_with_spin_orbit_eV": 1.85, "least_direct_gap_with_spin_orbit_eV": 1.94}, "structure": {"cell": {"a": 11.749, "b": 3.643, "c": 5.14}, "sites": [["Yb", "4c", 0.1314, 0.25, 0.0897], ["C", "4c", 0.3786, 0.25, 0.0933], ["N", "4c", 0.3234, 0.25, 0.8881], ["N", "4c", 0.4314, 0.25, 0.3004]], "relaxed_in": "r²SCAN", "starting_structure": "a guess, made by putting other elements into another crystal's structure, and relaxing or resizing it with learned potentials"}, "ground_state": {"method": "r²SCAN", "program": "dft", "energy_above_hull_meV_per_atom": 9, "band_gap_eV": 0.63, "band_gap_with_spin_orbit_eV": 0.26, "magnetic_order": "none"}, "notes_on_the_results": {"notes": ["The remaining notes are on the crystal's structure and ground state.", "The crystal lies 9 meV per atom above another structure of this formula, one built by analogy with a form of CaCN₂, in space group R-3m."]}, "run_times": {"this_property": ["HSE06 single point with band energies, 3 runs (16 atoms): from 42 s (64 k-points, bands at 1 k-point) to 87 s (72 k-points, bands at 5 k-points) on 16 vCPUs, summing to 3.4 min.", "HSE06+SOC single point with band energies (16 atoms, 64 k-points, bands at 1 k-point): 8.7 min on 32 vCPUs (Intel Xeon).", "Together these used 5.6 vCPU-hours."]}}